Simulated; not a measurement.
{"title": "First ligand exchange, on α-cristobalite SiO₂(101) with 4.9 single silanols per nm²: BH₃ monomer binds at O–H and loses H as H₂", "sort": "first ligand exchange", "process": "Steps of this sort occur in a precursor's half-cycle of atomic layer deposition. These molecules and this surface are one of many combinations that were calculated for comparison, and need not be a working process.", "equation": "O–H* + BH₃ → O–BH₂* + H₂", "notation": "A star marks what is bound to the surface. BH₃ arrives as a monomer. Such compounds can form dimers or chains, and the energies leave out what it takes to part those.", "surface": "α-cristobalite SiO₂(101) with 4.9 single silanols per nm²", "molecules": ["BH₃, borane", "H₂, hydrogen"], "series": [{"series": "on several surfaces: BH₃ monomer binds at X–H and loses H as H₂", "what_changes": "the surface", "here": "α-cristobalite SiO₂(101) with 4.9 single silanols per nm²"}, {"series": "on α-cristobalite SiO₂(101) with 4.9 single silanols per nm²: BL₃ binds at O–H and loses L as HL", "what_changes": "the ligand L", "here": "H (monomer)"}, {"series": "on α-cristobalite SiO₂(101) with 4.9 single silanols per nm²: a precursor of B binds at O–H and loses H as H₂", "what_changes": "the rest of the precursor", "here": "BH₃ monomer"}], "method": {"slab": "The slab was cut from the bulk crystal, with two sheets of tetrahedra. Its lowest layers are held at the bulk's places, and their cut bonds are capped with H. Its top was annealed with the learned potential PET-MAD-S 1.6, and r²SCAN+rVV10 then chose among several forms. The cell has r²SCAN+rVV10's own lattice constants. For this record DFT relaxed all but the 40 held atoms of the slab's 112 (Si₃₂H₁₆O₆₄), in a periodic cell of 12.86 by 12.86 Å at 99° (1.63 nm²) that is 22.5 Å high. Any DFT that went into making the slab beforehand, as for its lattice constants, was done in our DFT code, another plane-wave PAW code.", "dft": "Plane-wave PAW DFT in VASP 6.6.1, with a cutoff of 500 eV, the Γ point alone, Gaussian smearing of 0.01 eV and a dipole correction. Each gas is one molecule in a box, at the same cutoff. The PAW datasets are VASP's B_GW, H_GW, O_GW_new and Si, whose projectors are applied in real space on slabs. Structures were converged on r²SCAN+rVV10's own forces, to 0.03 eV/Å unless a doubt says otherwise, by our optimiser, in which a learned potential only chooses the next point. Each energy is then a single point from a fresh start, with its total moment held at a whole number. Where a closed shell on a slab had orbitals that polarise easily, or a narrow gap, a start with opposed moments was tried too, and a triplet if that won, if the gap was narrow or, in r²SCAN+rVV10, if one atom had filled and empty levels close together. A molecule with a small gap was tried at other total moments. Other methods began from r²SCAN+rVV10's moments, and on a slab kept an open shell's total. The lowest state is given, and that search can miss a lower one. The values in HSE06-D3(BJ), rev-vdW-DF2 and RPBE are such single points on r²SCAN+rVV10's structures, and not those methods' own minima or saddles. RPBE has no dispersion term, so can put a state that dispersion binds, as it does a large adsorbed molecule, far too high. Short launches in RPBE start each run, seed its spins, and print the charges of r²SCAN+rVV10's orbitals, which they then hold still. Their energies and forces, of which VASP can warn, aren't used.", "search": "Paths were searched with the potential PET-MAD (PET-MAD-S 1.6, learned from r²SCAN without spin), with D3(BJ) added. From 8 choices of reacting atoms it relaxed 190 poses with the bonds half made, tried to climb from 29 of them to saddles, and drove the bonds from 20 other starts, and found 48 paths, repeats included. The choices were of these sorts: at an OH bonded to one Si, with that group's own hydrogen; at an OH bonded to one Si, with the proton of a neighbour, an OH bonded to one Si. A second learned potential made 151 further searches for saddles and relaxed 200 poses of the adsorbed gas. The path that is given began as the second potential's proposal. 8 of the lowest paths were then tried in DFT. The record gives one that runs downhill from the gas if there is one, and otherwise the lowest, preferring those without side reactions. Each saddle has a negative curvature in DFT, and was followed down on both sides. A lower path, or another reaction altogether, may exist. Any barrier between the gas and the path's start wasn't searched for in DFT.", "clusters": "A value “on a cluster” is the slab's in HSE06-D3(BJ), plus the named method's less HSE06-D3(BJ)'s on H11BO2Si2, which is cut from each structure around the reacting atoms, with H on its 6 cut bonds. A gas is its own cluster. Those runs are PySCF's, all-electron and scalar-relativistic (X2C), with density fitting and no counterpoise correction. The functionals are in x2c-TZVPPall with added diffuse functions, and the VV10 and rVV10 terms are evaluated on densities that were converged without them. CCSD(T) is on restricted Hartree–Fock orbitals in x2c-TZVPPall, with a frozen core, and without the empty natural orbitals that MP2 and HSE06 hardly fill. MP2 adds those orbitals and the step to x2c-QZVPPall with diffuse functions, without extrapolating. Whatever the cluster leaves out, such as most of a molecule's binding by dispersion, stays the hybrid's. As a test of the cut, the change from r²SCAN+rVV10 to HSE06-D3(BJ) in the barrier differs by 0.00 eV between cluster and slab, or 0% of that value. In six other cases, ωB97M-V's values on a cluster lay a mean 0.07 eV (6%) from its values on the whole slab in our DFT code, mostly binding more, and 0.19 eV (25%) for one adsorption.", "zero_point_terms": "They are harmonic, from the vibrations of 10 atoms at and around the reacting bonds, with all the others held. Each is for r²SCAN+rVV10's own states, and needn't suit a method whose value is between others. DFT's are from central differences of 0.03 Å, which soften the turning of an X–H, so that a free H₂'s or HF's reads up to about 200i cm⁻¹. "}, "known_errors": ["This sort of step missed our check against measurements. Against 4 measured apparent activation energies, of silanes with silica's OH and of water with Al–CH₃, with zero-point terms added, r²SCAN+rVV10 was off by 0.27 eV on average (31% of their mean size), and too low in 2. On the same structures the error was 0.26 eV (30%) in HSE06-D3(BJ), 0.28 eV (33%) in rev-vdW-DF2, 0.48 eV (56%) in RPBE. Of 5 differences over 0.3 eV between those cases, r²SCAN+rVV10 had the right sign in 3, and was off by 0.45 eV (55%) on average. One reference was measured in supercritical CO₂, and one is our slope through two measured rates. No barrier of a metal precursor, or on a nitride, was checked. As a rough test of energies, one molecule's ligand exchanges in r²SCAN+rVV10 released this share of a whole cycle's measured heat, which includes the film's condensation: 72% for Al₂O₃. These checks, and any counts of repeated searches, are from calculations in our DFT code, another code. On our DFT code's structures for 81 cases, VASP's barriers and energies differed from that code's by a mean 0.016 eV in r²SCAN+rVV10 (1.4% of their mean size), by 0.009 eV or less in HSE06-D3(BJ) and RPBE (under 1%), and by 0.031 eV in rev-vdW-DF2 (3%). In the 38 quickest of 64 cases that were repeated whole, r²SCAN+rVV10's values differed by a median 0.013 eV (1%). But three of those searches ended with another path or site, and had values up to fourfold, or 1.5 eV, apart.", "In 97 random steps of this kind, searched with one potential, a second search with twice the tries found a path more than 0.1 eV lower, or one with no barrier, in 16, where barriers averaged 0.9 eV. Three slower ones hadn't ended, and neither search can find a mechanism that wasn't among its routes.", "In our DFT code, a finer k-mesh moved barriers and reaction energies by under 0.01 eV on average (under 1%), and by 0.17 eV at most.", "Energies are electronic ones, extrapolated to no smearing, with no zero-point, thermal or entropy terms and no spin–orbit coupling. They hold for this slab and coverage, and the slab's size wasn't varied for this case."], "reacting_bonds": {"site_and_mechanism": "at an OH bonded to one Si, with the proton of a neighbour, an OH bonded to one Si", "bonds_to_form": ["H109–H115", "B113–O98"], "bonds_to_break": ["O105–H109", "B113–H115"], "pairs_that_the_search_drew_together": ["H102–O105"], "bonds_free_to_break_or_stay": ["O98–H102"]}, "outcome": "One saddle was found on the path.", "values": [{"quantity": "barrier", "definition": "The energy of the saddle less that of the adsorbed complex. The path itself starts 0.10 eV above the latter, and no barrier between those two was calculated.", "eV": {"r²SCAN+rVV10": 0.87, "CCSD(T) on a cluster": 1.07, "HSE06-D3(BJ)": 0.94, "rev-vdW-DF2": 0.8, "RPBE": 0.99, "ωB97M-V on a cluster": 1.05}, "agreement": "The slab's 3 methods with dispersion span 0.14 eV, or 16% of r²SCAN+rVV10's value.", "zero_point_term_to_add_eV": {"r²SCAN+rVV10": -0.07}}, {"quantity": "saddle's energy from the gas", "definition": "The energy of the saddle less that of the reactants apart. It's negative where the saddle lies below the gas's level.", "eV": {"r²SCAN+rVV10": -0.04, "CCSD(T) on a cluster": 0.25, "HSE06-D3(BJ)": -0.02, "rev-vdW-DF2": -0.07, "RPBE": 0.49, "ωB97M-V on a cluster": 0.18}, "agreement": "The slab's 3 methods with dispersion agree on the sign, and span 0.05 eV. RPBE, without dispersion, has the opposite sign to r²SCAN+rVV10. CCSD(T) on a cluster has the opposite sign to r²SCAN+rVV10. ωB97M-V on a cluster has the opposite sign to r²SCAN+rVV10.", "zero_point_term_to_add_eV": {"r²SCAN+rVV10": 0.09}}, {"quantity": "reverse barrier", "definition": "The energy of the saddle less that of the path's end.", "eV": {"r²SCAN+rVV10": 1.39, "CCSD(T) on a cluster": 1.65, "HSE06-D3(BJ)": 1.37, "rev-vdW-DF2": 1.37, "RPBE": 1.57, "ωB97M-V on a cluster": 1.59}, "agreement": "The slab's 3 methods with dispersion span 0.02 eV, or 1% of r²SCAN+rVV10's value.", "zero_point_term_to_add_eV": {"r²SCAN+rVV10": 0.15}}, {"quantity": "adsorption energy", "definition": "The energy of the adsorbed complex less that of the reactants apart. It's negative where the gas binds, before it reacts. Only places near the reacting sites were searched.", "eV": {"r²SCAN+rVV10": -0.9, "CCSD(T) on a cluster": -0.82, "HSE06-D3(BJ)": -0.96, "rev-vdW-DF2": -0.87, "RPBE": -0.5, "ωB97M-V on a cluster": -0.86}, "agreement": "The slab's 3 methods with dispersion agree on the sign, and span 0.09 eV, or 10% of r²SCAN+rVV10's value. RPBE, without dispersion, has the same sign as r²SCAN+rVV10.", "zero_point_term_to_add_eV": {"r²SCAN+rVV10": 0.16}}, {"quantity": "reaction energy", "definition": "The energy of the products apart less that of the reactants apart. It's negative where the step releases energy. The surface after was relaxed from this path's end, and may not be in its lowest form.", "eV": {"r²SCAN+rVV10": -1.35, "CCSD(T) on a cluster": -1.32, "HSE06-D3(BJ)": -1.3, "rev-vdW-DF2": -1.36, "RPBE": -1.1, "ωB97M-V on a cluster": -1.32}, "agreement": "The slab's 3 methods with dispersion agree on the sign, and span 0.06 eV, or 4% of r²SCAN+rVV10's value. RPBE, without dispersion, has the same sign as r²SCAN+rVV10.", "zero_point_term_to_add_eV": {"r²SCAN+rVV10": -0.12}}, {"quantity": "reaction energy before anything leaves", "definition": "The energy of the path's end less that of the reactants apart.", "eV": {"r²SCAN+rVV10": -1.42, "CCSD(T) on a cluster": -1.4, "HSE06-D3(BJ)": -1.39, "rev-vdW-DF2": -1.44, "RPBE": -1.08, "ωB97M-V on a cluster": -1.4}, "agreement": "The slab's 3 methods with dispersion agree on the sign, and span 0.05 eV, or 4% of r²SCAN+rVV10's value. RPBE, without dispersion, has the same sign as r²SCAN+rVV10.", "zero_point_term_to_add_eV": {"r²SCAN+rVV10": -0.06}}, {"quantity": "desorption energy of what leaves", "definition": "The energy of the products apart less that of the path's end. It includes the surface's relaxation afterwards, and no barrier to it was searched for.", "eV": {"r²SCAN+rVV10": 0.08, "CCSD(T) on a cluster": 0.08, "HSE06-D3(BJ)": 0.09, "rev-vdW-DF2": 0.08, "RPBE": -0.03, "ωB97M-V on a cluster": 0.09}, "agreement": "The slab's 3 methods with dispersion agree on the sign, and span 0.01 eV.", "zero_point_term_to_add_eV": {"r²SCAN+rVV10": -0.06}}], "rate_constants": {"about": "log₁₀ of rates in s⁻¹ over one saddle at one site, by harmonic transition-state theory. Each takes its method's energies, and r²SCAN+rVV10's quantum vibrations of the atoms that the zero-point terms cover, with those under 50 cm⁻¹ raised to that. The spread is that of the methods with dispersion. It isn't the whole error, since tunnelling, other paths, anharmonic motion and the other atoms' entropy are left out. None is given where a barrier is too low for the theory, or from a molecule that the method binds by under 3kT. They haven't been checked against measurements, and aren't rates of growth or etching.", "tables": [{"of": "From the gas over the saddle. It's for a free site and an ideal gas at 1 Torr, and holds while adsorbed molecules mostly desorb again. None is given where they would mostly fill the site.", "rates": [{"celsius": 100, "log10_per_second": {"r²SCAN+rVV10": 1.1, "CCSD(T) on a cluster": -2.7, "HSE06-D3(BJ)": null, "rev-vdW-DF2": 1.5, "RPBE": -6.0, "ωB97M-V on a cluster": -1.8}}, {"celsius": 200, "log10_per_second": {"r²SCAN+rVV10": 1.1, "CCSD(T) on a cluster": -2.0, "HSE06-D3(BJ)": 0.9, "rev-vdW-DF2": 1.4, "RPBE": -4.5, "ωB97M-V on a cluster": -1.2}, "spread_in_decades": 3.4}, {"celsius": 300, "log10_per_second": {"r²SCAN+rVV10": 1.0, "CCSD(T) on a cluster": -1.5, "HSE06-D3(BJ)": 0.9, "rev-vdW-DF2": 1.3, "RPBE": -3.6, "ωB97M-V on a cluster": -0.9}, "spread_in_decades": 2.8}, {"celsius": 400, "log10_per_second": {"r²SCAN+rVV10": 1.0, "CCSD(T) on a cluster": -1.1, "HSE06-D3(BJ)": 0.9, "rev-vdW-DF2": 1.2, "RPBE": -2.9, "ωB97M-V on a cluster": -0.6}, "spread_in_decades": 2.3}]}, {"of": "From the adsorbed complex over the saddle. The molecule can desorb instead, so this doesn't rank gases by how readily they react.", "rates": [{"celsius": 100, "log10_per_second": {"r²SCAN+rVV10": 1.3, "CCSD(T) on a cluster": -1.4, "HSE06-D3(BJ)": 0.3, "rev-vdW-DF2": 2.2, "RPBE": -0.4, "ωB97M-V on a cluster": -1.1}, "spread_in_decades": 3.6}, {"celsius": 200, "log10_per_second": {"r²SCAN+rVV10": 3.5, "CCSD(T) on a cluster": 1.4, "HSE06-D3(BJ)": 2.7, "rev-vdW-DF2": 4.2, "RPBE": 2.1, "ωB97M-V on a cluster": 1.6}, "spread_in_decades": 2.8}, {"celsius": 300, "log10_per_second": {"r²SCAN+rVV10": 4.9, "CCSD(T) on a cluster": 3.2, "HSE06-D3(BJ)": 4.3, "rev-vdW-DF2": 5.5, "RPBE": 3.8, "ωB97M-V on a cluster": 3.4}, "spread_in_decades": 2.3}, {"celsius": 400, "log10_per_second": {"r²SCAN+rVV10": 5.9, "CCSD(T) on a cluster": 4.4, "HSE06-D3(BJ)": 5.4, "rev-vdW-DF2": 6.4, "RPBE": 5.0, "ωB97M-V on a cluster": 4.6}, "spread_in_decades": 2.0}]}]}, "notes": ["A separate search over sites and conformers found no product of this equation alone that lies more than 0.05 eV below this path's.", "HSE06-D3(BJ)'s exact exchange is on VASP's coarser grid (PRECFOCK = Fast). "], "states": {"about": "All of these are r²SCAN+rVV10's, unless a key names another method. An atom's number is its place in the cell, and a bonded neighbour is any atom within about 1.3 times the sum of the covalent radii, which at a saddle can be a mere contact. Energies count from the surface before the step, with any arriving gas far away. An imaginary wavenumber is from DFT's curvature along a direction that the optimiser's model gave, so its size is roughly a lower limit. Stiff vibrations are the harmonic ones above 1300 cm⁻¹, of the atoms around the reacting bonds alone. A slab's gap and edges are those of the whole thin slab at its k-points, surface states and underside included, so they aren't the material's own. Where a molecule has no bound empty level, its LUMO is a state of its box. The dipole is the whole cell's, and is positive where its positive end is on top. Bader's charges are from VASP's smooth valence density, in basins that critic2 found, and in tests lay up to 0.23 e from those of our DFT code (about 6% of Si's, and 10% of H's). ", "in_order": [{"state": "the surface before the step", "is": "a minimum", "lengths_Å": {"O105–H109": 0.96, "H102–O105": 2.31, "O98–H102": 0.97}, "stiff_vibrations_per_cm": [3704, 3772], "bonded_neighbours_Å": {"O98": "H102 0.97, Si74 1.63", "H102": "O98 0.97", "O105": "H109 0.96, Si81 1.63", "H109": "O105 0.96"}, "bader_charges_e": {"O98": -1.48, "H102": 0.68, "O105": -1.48, "H109": 0.68}, "gap_eV": {"r²SCAN+rVV10": 6.71, "HSE06-D3(BJ)": 7.75}, "band_edges_from_the_vacuum_eV": {"r²SCAN+rVV10": {"highest_filled": -8.31, "lowest_empty": -1.6}, "HSE06-D3(BJ)": {"highest_filled": -9.19, "lowest_empty": -1.44}}, "dipole_e_Å": -0.1}, {"state": "the arriving gas", "is": "a molecule of BH₃", "lengths_Å": {"B113–H115": 1.19}, "stiff_vibrations_per_cm": [2549, 2682, 2685], "bonded_neighbours_Å": {"B113": "H115 1.19, H116 1.19, H114 1.19", "H115": "B113 1.19"}, "bader_charges_e": {"B113": 1.86, "H115": -0.63}, "homo_lumo_gap_eV": {"r²SCAN+rVV10": 6.29, "HSE06-D3(BJ)": 7.18}}, {"state": "the adsorbed complex", "is": "a minimum off the path, the lowest that was found with the gas whole, which may lie at another site", "energy_eV": -0.9, "lengths_Å": {"B113–H115": 1.2, "B113–O105": 1.66, "B113–Si81": 2.99}, "stiff_vibrations_per_cm": [2410, 2482, 2571, 3490, 3539], "bonded_neighbours_Å": {"Si81": "O78 1.60, O85 1.61, O57 1.61, O105 1.67", "O105": "H109 0.98, B113 1.66, Si81 1.67", "B113": "H115 1.20, H114 1.21, H116 1.22, O105 1.66", "H115": "B113 1.20"}, "bader_charges_e": {"Si81": 3.25, "O105": -1.52, "B113": 1.87, "H115": -0.61, "sum over the atoms from the gas": 0.0}, "gap_eV": {"r²SCAN+rVV10": 5.8, "HSE06-D3(BJ)": 6.69}, "dipole_e_Å": -0.39, "other_bonds_since_the_reactants": "O105–B113 formed"}, {"state": "the path's start", "is": "a minimum", "energy_eV": -0.81, "lengths_Å": {"H109–H115": 2.97, "B113–O98": 1.63, "O105–H109": 0.96, "B113–H115": 1.22, "H102–O105": 2.12, "O98–H102": 0.98}}, {"state": "the saddle", "is": "a saddle", "energy_eV": -0.04, "lengths_Å": {"H109–H115": 1.27, "B113–O98": 1.51, "O105–H109": 1.07, "B113–H115": 1.29, "H102–O105": 1.04, "O98–H102": 1.64}, "angles_deg": {"O105–H109–H115": 157, "B113–H115–H109": 112, "H115–B113–O98": 108, "H102–O98–B113": 98}, "imaginary_wavenumber_per_cm": 398, "stiff_vibrations_per_cm": [1380, 1594, 1801, 2321, 2408, 2526, 2731], "bonded_neighbours_Å": {"O98": "B113 1.51, Si74 1.61", "H102": "O105 1.04", "O105": "H102 1.04, H109 1.07, Si81 1.72", "H109": "O105 1.07", "B113": "H116 1.20, H114 1.22, H115 1.29, O98 1.51", "H115": "B113 1.29"}, "bader_charges_e": {"O98": -1.59, "H102": 0.71, "O105": -1.41, "H109": 0.61, "B113": 1.92, "H115": -0.59}, "gap_eV": {"r²SCAN+rVV10": 5.31, "HSE06-D3(BJ)": 6.21}, "dipole_e_Å": -0.37}, {"state": "the path's end", "is": "a minimum", "energy_eV": -1.42, "lengths_Å": {"H109–H115": 0.75, "B113–O98": 1.36, "O105–H109": 2.93, "B113–H115": 4.27, "H102–O105": 0.97, "O98–H102": 3.67}, "stiff_vibrations_per_cm": [1342, 2534, 2620, 3762, 4330], "bonded_neighbours_Å": {"O98": "B113 1.36, Si74 1.63", "H102": "O105 0.97", "O105": "H102 0.97, Si81 1.62", "H109": "H115 0.75", "B113": "H116 1.20, H114 1.20, O98 1.36", "H115": "H109 0.75"}, "bader_charges_e": {"O98": -1.61, "H102": 0.69, "O105": -1.49, "H109": 0.01, "B113": 2.03, "H115": -0.01}, "gap_eV": {"r²SCAN+rVV10": 6.13, "HSE06-D3(BJ)": 7.11}, "dipole_e_Å": -0.12}, {"state": "the surface after the step", "is": "a minimum", "lengths_Å": {"B113–O98": 1.36, "H102–O105": 0.97, "O98–H102": 3.67}, "stiff_vibrations_per_cm": [1342, 2533, 2619, 3761], "bonded_neighbours_Å": {"O98": "B113 1.36, Si74 1.63", "H102": "O105 0.97", "O105": "H102 0.97, Si81 1.62", "B113": "H116 1.20, H114 1.20, O98 1.36"}, "bader_charges_e": {"O98": -1.61, "H102": 0.69, "O105": -1.48, "B113": 2.03}, "gap_eV": {"r²SCAN+rVV10": 6.11, "HSE06-D3(BJ)": 7.08}, "band_edges_from_the_vacuum_eV": {"r²SCAN+rVV10": {"highest_filled": -7.72, "lowest_empty": -1.6}, "HSE06-D3(BJ)": {"highest_filled": -8.48, "lowest_empty": -1.4}}, "dipole_e_Å": -0.13}, {"state": "the leaving gas", "is": "a molecule of H₂", "lengths_Å": {"H109–H115": 0.74}, "stiff_vibrations_per_cm": [4377], "bonded_neighbours_Å": {"H109": "H115 0.74", "H115": "H109 0.74"}, "bader_charges_e": {"H109": 0.03, "H115": -0.03}, "homo_lumo_gap_eV": {"r²SCAN+rVV10": 10.86, "HSE06-D3(BJ)": 11.47}}]}, "structures": {"about": "Positions in Å of the reacting groups and the atoms that hold them, with the vacuum along +z. The slab is periodic in its plane, so two bonded atoms may be printed a cell apart. The minima and saddles are r²SCAN+rVV10's.", "the path's start": "Si74 1.27 10.60 12.36; Si81 5.05 12.36 12.74; O98 1.78 10.95 13.92; H102 2.74 10.84 14.08; O105 4.73 11.58 14.14; H109 4.79 12.07 14.96; B113 1.11 11.95 15.01; H114 0.07 12.29 14.50; H115 1.93 12.85 15.12; H116 0.99 11.32 16.02", "the saddle": "Si74 1.35 10.65 12.41; Si81 5.00 12.42 12.64; O98 2.06 10.99 13.82; H102 3.69 11.05 13.89; O105 4.47 11.69 14.11; H109 3.81 12.33 14.66; B113 1.75 11.92 14.97; H114 0.72 12.53 14.79; H115 2.69 12.81 15.02; H116 1.77 11.34 16.03", "the path's end": "Si74 1.19 10.63 12.35; Si81 5.03 12.26 12.76; O98 1.37 11.34 13.80; H102 4.94 10.60 14.27; O105 4.76 11.55 14.20; H109 4.05 14.17 15.28; B113 2.07 11.05 14.93; H114 2.12 11.90 15.78; H115 4.03 14.85 14.95; H116 2.54 9.96 15.10"}, "run_times": ["search for the step's paths with the learned potential PET-MAD and D3(BJ) (116 atoms): 4,177 s on 16 vCPUs (AMD EPYC).", "first guesses at the step's saddles with the learned potential PET-MAD and D3(BJ) (116 atoms): 423 s on 16 vCPUs (AMD EPYC).", "searches for saddles and their ends with a learned potential, and not DFT, 3 runs (116 atoms): 22 to 237 s each on one shared H100.", "relaxations with a learned potential, and not DFT, 2 runs (114 to 116 atoms): 47 to 57 s each on one shared H100.", "checks of the proposed structures with the learned potential PET-MAD and D3(BJ), 2 runs (116 atoms): 45 to 249 s each on 8 vCPUs (AMD EPYC).", "search for the lowest product with the learned potential PET-MAD and D3(BJ) (116 atoms): 650 s on 16 vCPUs (AMD EPYC).", "single points of a molecule or a capped cluster in HSE06-D3(BJ), ωB97M-V, r²SCAN+rVV10, in a triple-zeta basis, in PySCF, 7 runs (2 to 16 atoms): 4 to 74 s each on 8 vCPUs (AMD EPYC).", "CCSD(T) of a molecule or a capped cluster in a triple-zeta basis, with MP2 in a quadruple-zeta one, in PySCF, 7 runs (2 to 16 atoms): 4 to 100 s each on 8 vCPUs (AMD EPYC)."]}